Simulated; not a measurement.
{"formula": "SmCu4Ag", "space_group": "F-43m", "property": "surface energy and work function", "of": {"face": "(1 0 0)", "termination": "half a plane of Ag, with 2 Cu at 0.90 Å beneath it as cut"}, "method": {"name": "r²SCAN on a slab", "program": "our DFT code", "known_error": "In our r²SCAN tests, work functions were 0.2 eV too low on average and up to 0.7 (37 faces of 16 crystals), and five elements' mean surface energies within 21% of measurement; compounds' are untested."}, "notes": ["The surface stress is rough: in our test on one face of a metal, it went from 0.8 to 1.9 N/m with the mesh and the thickness.", "The cut leaves half of one plane on each side, and a face that ends in a whole plane can have very different values.", "The cut breaks 23.6 Cu–Ag (2.96 Å), 15.7 Cu–Cu (2.55 Å), 15.7 Sm–Cu (2.96 Å) and 7.9 Sm–Ag (3.09 Å) bonds per nm², for the two new faces together.", "The slab is bare and stoichiometric. A learned potential (PET-OMat) chose its cut and starting positions, from which r²SCAN relaxed it. A reconstruction may have been missed, and no other thickness was tried.", "The remaining notes are on the crystal's structure and ground state.", "Sm is calculated as trivalent, with its 4f electrons held in the core, so their moment and levels are left out. Its PAW file is pslibrary's, regenerated with an added f projector that was set by agreement with VASP."], "values": {"surface_energy_J_per_m2": 1.43, "work_function_eV": 4.22, "tensile_surface_stress_averaged_over_directions_N_per_m": 0.7, "outer_atoms_move_out_from_slab_middle_A": {"Ag": -0.26}}, "structure": {"cell": {"a": 7.137}, "sites": [["Sm", "4a", 0, 0, 0], ["Cu", "16e", 0.6234, 0.6234, 0.6234], ["Ag", "4c", 0.25, 0.25, 0.25]], "relaxed_in": "r²SCAN", "starting_structure": "a calculated one from the Materials Project", "slab": {"atoms": 48, "thickness_A": 14.3, "surface_cell": {"a": 7.14, "b": 7.14, "gamma": 90.0}}}, "ground_state": {"method": "r²SCAN", "program": "our DFT code", "energy_above_hull_meV_per_atom": 0, "magnetic_order_without_4f_moments": "none"}, "notes_on_the_results": {"notes": ["Another cut of this face gives 1.45 J/m², as the mean of its two sides.", "Another cut of this face gives 1.46 J/m², as the mean of its two sides."]}, "run_times": {"this_property": ["The learned potential PET-OMat, first guess at the structure, which DFT may not use (6 atoms): 10 s on 4 vCPUs (AMD EPYC).", "The learned potential PET-OMat, screening and relaxations of candidate slabs, 3 runs (at most 112 atoms): from 57 s (1 face) to 2.6 min (7 faces) on 16 vCPUs (AMD EPYC), summing to 4.5 min.", "Our DFT code, r²SCAN relaxation in a fixed cell, 3 runs (cell with vacuum, 4 steps): from 23 s (24 atoms, 64 k-points) to 62 s (30 atoms, 48 k-points) on 16 vCPUs (AMD EPYC), summing to 2.0 min.", "Our DFT code, r²SCAN relaxation in a fixed cell (48 atoms, 32 k-points, cell with vacuum, 4 steps): 6 s on one H100 GPU.", "Our DFT code, r²SCAN single point, 5 runs: from 53 s (6 atoms, 1,936 k-points) to 3.4 min (48 atoms, 66 k-points, cell with vacuum) on 4 vCPUs, summing to 10 min.", "Our DFT code, r²SCAN single point, 2 runs: 58 s (12 atoms, 1,254 k-points) and 97 s (30 atoms, 88 k-points, cell with vacuum) on 16 vCPUs (AMD EPYC).", "Our DFT code, r²SCAN relaxation in a fixed cell, 4 runs (cell with vacuum, 4 steps): from 41 s (48 atoms, 36 k-points) to 2.5 min (60 atoms, 24 k-points) on 16 vCPUs (AMD EPYC), summing to 5.0 min.", "Our DFT code, r²SCAN single point, 6 runs: from 41 s (12 atoms, 1,216 k-points) to 3.2 min (60 atoms, 48 k-points, cell with vacuum) on 16 vCPUs (AMD EPYC), summing to 8.3 min.", "Our DFT code, r²SCAN single point (6 atoms, 2,299 k-points): 92 s on 4 vCPUs (AMD EPYC).", "Together these used 6.8 vCPU-hours and 6 s of an H100.", "These runs were for 8 cuts of its faces together."]}}